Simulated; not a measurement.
{"formula": "Ca2FeMoO6", "space_group": "P2_1/c", "property": "magnetic ground state among collinear orders", "method": {"name": "r²SCAN+U (U = 2.5 eV on Fe and 2.7 eV on Mo)", "program": "dft", "known_error": "On oxides and halides with a U in our tests, it told rightly whether a magnet has a net moment or is an antiferromagnet in 158 of 184, missed measured ordered moments by 0.3 μB on average, and gave an order to 10 of 11 that really have none. Its competing phases and elements may have used any of our builds. Put on one zero, their energies agreed within 0.13 meV per atom in nine of ten, but about one magnetic run in fifty ended in another state."}, "notes": ["The moments are spins alone, and a site's is that within a sphere whose radius is about 0.4 of its atom's shortest bond. That holds only a third to three quarters of a 4d or 5d ion's spin.", "A label such as O1 counts that element's sites, in the structure's order.", "The gap in r²SCAN+U may be too narrow, but a U on Mo or W can also open a gap in a crystal that is really a metal."], "caution": "Some of these results are doubtful; see the notes after them.", "structure": {"cell": {"a": 5.401, "b": 5.52, "c": 9.386, "beta": 124.6}, "sites": [["Ca", "4e", 0.2364, 0.0506, 0.7465], ["Fe", "2a", 0, 0, 0], ["Mo", "2d", 0.5, 0, 0.5], ["O", "4e", 0.1562, 0.2045, 0.4532], ["O", "4e", 0.2648, 0.7155, 0.4552], ["O", "4e", 0.3376, 0.0261, 0.25]], "relaxed_in": "r²SCAN+U (U = 2.5 eV on Fe and 2.7 eV on Mo)", "starting_structure": "a measured one from the Crystallography Open Database"}, "values": {"magnetic_order": "ferrimagnetic", "kind_of_order_is_decided_in_this_method": false, "net_moment_μB_per_formula_unit": 4.0, "magnetisation_T": 0.4, "site_moments_μB": {"Fe": 3.95, "Mo": -0.46, "O1": 0.08, "O2": 0.1, "O3": 0.08}, "list_of_orders_from_another_structure_or_filling": [{"order": "spins opposed in all of the Fe–Fe pairs at 5.42 Å, all at 5.44 Å and none at 5.63 Å (no moment on Mo)", "energy_meV_per_magnetic_atom": -7.9}, {"order": "spins opposed in all of the Fe–Fe pairs at 5.42 Å, none at 5.44 Å and none at 5.63 Å (no moment on Mo)", "energy_meV_per_magnetic_atom": -7.0}, {"order": "spins opposed in all of the Fe–Fe pairs at 5.42 Å, half at 5.44 Å and none at 5.63 Å (no moment on Mo)", "energy_meV_per_magnetic_atom": -5.0}, {"order": "spins opposed in none of the Fe–Fe pairs at 5.42 Å, half at 5.44 Å and all at 5.63 Å (no moment on Mo)", "energy_meV_per_magnetic_atom": -3.9}, {"order": "parallel spins (no moment on Mo)", "energy_meV_per_magnetic_atom": 0}]}, "measured": ["The measured net moment is 3.6 ± 0.1 μB per formula unit, with Fe on 4% of the Mo sites, at 5 K, by SQUID magnetometry, on a polycrystal (Yasukawa et al., arXiv:cond-mat/0305679, 2003).", "A measured moment includes the orbital part, which a calculation without spin–orbit coupling leaves out.", "Measured: ordered moment 4 μB (for Fe, neutron diffraction).", "Measured: ordered moment 0.76 μB (for Mo, 2 K, neutron powder diffraction).", "Measured: saturation moment per atom 0.37 μB (monoclinic double perovskite, ceramic, SQUID magnetometry).", "Measured: saturation moment per atom 0.36 μB (B-site ordered monoclinic double perovskite, ceramic, 5 K, SQUID magnetometry)."], "ground_state": {"method": "r²SCAN+U", "program": "dft", "energy_above_hull_meV_per_atom": 4}, "notes_on_the_results": {"notes": ["By their coarse meshes of k-points, the list's energies can be several meV off.", "The runs in the list of orders may have had another structure, spin state or filling of the orbitals than the ground state, so their energies needn't measure the coupling of its spins.", "The magnetic order is undecided, since an order that lay near or below parallel spins in rougher runs has no final run on this structure. The values are for the lowest that has one. The pairs that O bridges at over 140° are Fe–O–Mo at 3.86 Å (150 to 151°), all opposed.", "This is the lowest state found from nine collinear starts and from another calculation's result. The list's distances and energies, per Fe, are from rougher runs with fewer k-points, on the structure to which parallel spins first relaxed. The list leaves out further states.", "Parallel spins end 116 meV per Fe lower from a later start than from an earlier one, which may come from another structure, other moments or another filling of the orbitals.", "Another order, which lay 7.0 meV per Fe below parallel spins in the rougher runs, has no final run on this state's structure.", "The electrons with a U may settle in several states, and this is the lowest that a search found in this cell.", "The search for the ground state also went on from the structure and moments of another calculation of this crystal, which had ended lower than its usual starts, and whose times aren't counted here. That calculation began from its own structure, in space group P2_1/c, which may have been a measured one."]}}